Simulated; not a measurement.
{"property": "hyperfine couplings of a paramagnetic defect, as ESR and ENDOR would see them", "host": "monoclinic HfO₂", "formula": "HfO2", "defect": "a vacancy of O", "symbol": "v_O", "charge": 1, "spin_S": "1/2", "lies_on": "site 2 of O's 2 kinds (3 Hf at a mean 2.08 Å in the crystal)", "method": "Every coupling is calculated by DFT, and not measured, in the plane-wave PAW program VASP 6.6.1 (a patched build), with the tensors as in Szász, Hornos, Marsman and Gali (Phys. Rev. B 88, 075202). Each is under its method's name: the screened hybrid HSE06; DD-PBE0, an unscreened hybrid with a share of 1/ε∞ = 0.22 of exact exchange (with ε∞ from r²SCAN in our DFT code); the meta-GGA r²SCAN; or the GGA PBEsol. With less exact exchange a trapped carrier tends to spread further. The cell has 144 sites, on r²SCAN's lattice from our DFT code, with the Γ point alone, a cutoff of 400 eV and the PAW files Hf_sv and O. The starting structure and the spin came from an earlier search over sites, shapes and spins, in r²SCAN and HSE06 in our DFT code. HSE06 relaxed it at that spin, aiming at forces under 0.05 eV/Å. Each method was then made self-consistent at that one structure and spin, from HSE06's orbitals. The contact term includes VASP's perturbative term for the core's polarisation at O, which VASP finds with a GGA's potential in every method. It leaves out the frozen core's polarisation at Hf. No quadrupole coupling is given for Hf, as the field gradient there depends too much on the PAW file or on spin–orbit coupling. The calculation is scalar-relativistic, with no spin–orbit coupling, and so has no g shift and no orbital term. It has no vibrations either. Nuclear spins, moments and abundances are from EasySpin's table, after Stone (IAEA INDC(NDS)-0658 and 0650).", "lab_check": "Couplings of a host's own d metal, or of a guest like it, with spin in its d shell are hardly checked, and may be as poor as those of other transition metals. For transition-metal guests' own nuclei, the method missed its check against 28 measured couplings: HSE06's median error in a coupling's size was 39%, with 8 within 30%. DD-PBE0's was 39%, r²SCAN's 51% and PBEsol's 48%. Even the 16 d³ and d⁵ ions of V to Fe, which have little orbital moment, were all too small in size in HSE06, by 30 to 57%. The 5 d⁷ and d⁸ ions of Co, Ni and Cu, whose orbital term is left out, were all too large, by 15 to 216%. For nuclei other than transition-metal guests' own, the method passed its check against 73 measured couplings of 45 centres: HSE06's median error in a coupling's size was 7%, with 65 within 30%. DD-PBE0's was 7%, r²SCAN's 10% and PBEsol's 19%. HSE06's median error in 16 measured quadrupole couplings' sizes was 8%, and 58 of 71 centres had the point group of their source's model. Signs weren't checked, and many of the measured values were read from abstracts or from others' tables. Another 8 measured centres have no finished calculation.", "known_error": "In tests in HSE06 on a few centres, the largest coupling of the atom with the most spin changed by up to 7% in a cell twice as large (5 centres, in SiC, AlN, Si₃N₄ and HfO₂), by up to 3% with a higher cutoff and finer grids (9 centres), and by under 1% when relaxed further (10). In the first two of those tests, weaker couplings changed by up to 11% and 6%. All of those were at the Γ point. For five more centres in smaller cells of InGaZnO₄, In₂O₃ and ZnO, three of them at a mean-value point, the higher cutoff and finer grids changed none by over 4%. In narrower gaps the spin reaches further, and the errors are larger: for Se⁺ in Si, in PBEsol, 512 sites on a mesh changed the nearest Si's coupling by about 20%, and a weaker one by over a factor of two. Each PAW file was tested on a few small radicals or free ions, against all-electron X2C in PySCF in the same functional, with the coupling's operator by our own code. Each isotope below has VASP's error in a for the worst test with s-like spin, and for the worst with pure p or d spin, whose a comes from polarisation alone, where there was such a test. Those errors are percentages of the all-electron HSE06 value, and a positive one lies on the side away from zero. With p or d spin, much of r²SCAN's and PBEsol's difference from HSE06 in a is this error in the core's treatment, so b and the atoms' spins compare the functionals more fairly. The field gradients weren't tested in that way. Quadrupole couplings of B, Zn, Ga, Ge and In may be somewhat off. Searching 61 defects again, with three times the random moves, found a lower state at 7 of their 183 stable charges (4%).", "definitions": "Couplings are for H = S·A·I, with the state's whole spin S, and include the sign of the isotope's magnetic moment. The isotropic part a is the contact term. The axial part b is half of the dipolar principal value of largest size, so an axial tensor has a + 2b along its axis and a − b across it. At g = 2, 28.0 MHz splits a line by 1 mT. Vzz is the electric field gradient's principal value of largest size, and η is |Vxx − Vyy|/|Vzz|. In the methods other than HSE06, b and Vzz are from the principal values whose axes lie nearest to HSE06's. An atom's spin is the net spin, in electrons, of all the space that is nearer to it than to any other atom, so a vacancy's is shared among its neighbours. The parts by angular momentum are those within its PAW sphere, which misses much of a diffuse orbital and can take in some of a neighbour's. Places are in Å from the defect's middle. They and the axes are in the Cartesian frame of the primitive cell below. A small v is a vacancy.", "notes": ["Spin lies in the d shell of Hf. Except in high-spin d⁵ and octahedral d³, the missing orbital term can change its couplings by up to a factor of three, or even their sign."], "structure_in_HSE06": {"in_words": "A 3-fold site of O is empty.", "atoms_as_element_x_y_z_spin": ["Hf 1.23 1.59 -0.75 0.18", "Hf -1.81 -1.12 -0.28 0.26", "Hf 0.75 -0.69 1.96 0.19", "O 2.14 0.48 0.87 0.07", "O -0.97 -1.70 1.56 0.04", "O 0.38 0.77 -2.49 0.04", "O -0.52 -2.50 -1.01 0.03", "O -0.42 0.85 2.57 0.04", "O -0.56 2.53 -0.93 0.03", "O 1.80 -2.19 0.70 0.02", "O -2.38 0.38 -1.67 0.01", "O -2.80 0.46 0.92 0.02"]}, "spin_on_all_atoms_by_element": {"HSE06": {"Hf": 0.65, "O": 0.35}, "DD-PBE0": {"Hf": 0.65, "O": 0.35}, "r²SCAN": {"Hf": 0.65, "O": 0.35}, "PBEsol": {"Hf": 0.64, "O": 0.36}}, "isotopes": {"¹⁷⁷Hf": {"I": "7/2", "γ/2π_MHz/T": 1.728, "Q_barn": 3.37, "natural_abundance_percent": 18.6, "tests_on_radicals": {"with pure d spin": "none", "with s-like spin": {"all_electron_a_in_HSE06_MHz": 511, "VASP's_error_percent": {"HSE06": 10, "r²SCAN": 10, "PBEsol": 12}}, "VASP's_error_in_b_in_HSE06_percent": -7}}, "¹⁷O": {"I": "5/2", "γ/2π_MHz/T": -5.774, "Q_barn": -0.0256, "natural_abundance_percent": 0.038, "tests_on_radicals": {"with s-like spin": {"all_electron_a_in_HSE06_MHz": -275, "VASP's_error_percent": {"HSE06": 3, "r²SCAN": 15, "PBEsol": 6}}, "with pure p spin": {"all_electron_a_in_HSE06_MHz": -58.8, "VASP's_error_percent": {"HSE06": 5, "r²SCAN": 69, "PBEsol": 19}}, "VASP's_error_in_b_in_HSE06_percent": 2}}}, "about_the_shells": "No symmetry was imposed on the runs. The approximate point group has those of the crystal's operations that keep the nearby atoms within 0.07 Å (0.2 Å in a flexible network, if its bonds match), and the main spins and their couplings within 15%, in HSE06 or on a mesh if one was run. Spins and tensors are averaged over it, since the supercell and its k-point often have less symmetry than the defect. Where they split like nuclei by more than that, the group found is too low. A shell is the nuclei of one element that lie about as far from the defect's middle and whose principal values match within about 5% of the largest, by symmetry or by chance. Its values are their mean, and its place, neighbours and axis are those of one of them. Only the defect's own atoms, those with the most spin and the most strongly coupled are given, and none that lies nearly as close to the defect's image in the next cell. The values are for one frozen structure, whose spin can be gathered on fewer atoms than ESR finds. A real centre that hops or tunnels between like distortions shows their average, and one on another of the host's sites may differ.", "approximate_point_group": "C1", "shells": [{"nucleus": "¹⁷⁷Hf", "count": 1, "role": "the one with the most spin in HSE06", "place_Å": "-1.81 -1.12 -0.28", "neighbours": "6 O at 2.03 to 2.22 Å", "spin_on_each_atom": {"HSE06": 0.257, "DD-PBE0": 0.255, "r²SCAN": 0.256, "PBEsol": 0.247}, "spin_in_its_sphere_in_HSE06": {"s": 0.004, "p": 0.008, "d": 0.095}, "isotropic_a_MHz": {"HSE06": 142, "DD-PBE0": 143, "r²SCAN": 146, "PBEsol": 149}, "axial_b_MHz": {"HSE06": 12.4, "DD-PBE0": 12.5, "r²SCAN": 11.9, "PBEsol": 12.5}, "principal_values_in_HSE06_MHz": [167, 132, 128], "axis_of_b_in_HSE06": "0.78 0.63 -0.01"}, {"nucleus": "¹⁷⁷Hf", "count": 1, "place_Å": "1.23 1.59 -0.75", "from_the_nearest_atom_with_the_most_spin_Å": 4.1, "neighbours": "6 O at 2.03 to 2.17 Å", "spin_on_each_atom": {"HSE06": 0.184, "DD-PBE0": 0.183, "r²SCAN": 0.183, "PBEsol": 0.18}, "spin_in_its_sphere_in_HSE06": {"s": 0.003, "p": 0.005, "d": 0.057}, "isotropic_a_MHz": {"HSE06": 105, "DD-PBE0": 106, "r²SCAN": 107, "PBEsol": 114}, "axial_b_MHz": {"HSE06": 8.79, "DD-PBE0": 8.91, "r²SCAN": 8.52, "PBEsol": 9.09}, "principal_values_in_HSE06_MHz": [122, 97.8, 94.1], "axis_of_b_in_HSE06": "0.66 0.66 -0.35"}, {"nucleus": "¹⁷⁷Hf", "count": 1, "place_Å": "0.75 -0.69 1.96", "from_the_nearest_atom_with_the_most_spin_Å": 3.44, "neighbours": "6 O at 2.03 to 2.22 Å", "spin_on_each_atom": {"HSE06": 0.187, "DD-PBE0": 0.186, "r²SCAN": 0.184, "PBEsol": 0.182}, "spin_in_its_sphere_in_HSE06": {"s": 0.002, "p": 0.005, "d": 0.081}, "isotropic_a_MHz": {"HSE06": 60.7, "DD-PBE0": 61.0, "r²SCAN": 60.7, "PBEsol": 67.2}, "axial_b_MHz": {"HSE06": 8.93, "DD-PBE0": 9.03, "r²SCAN": 8.52, "PBEsol": 9.15}, "principal_values_in_HSE06_MHz": [78.5, 53.6, 49.9], "axis_of_b_in_HSE06": "0.40 -0.34 0.85"}, {"nucleus": "¹⁷O", "count": 1, "place_Å": "2.14 0.48 0.87", "from_the_nearest_atom_with_the_most_spin_Å": 4.41, "neighbours": "4 Hf at 2.11 to 2.31 Å", "spin_on_each_atom": {"HSE06": 0.067, "DD-PBE0": 0.067, "r²SCAN": 0.066, "PBEsol": 0.064}, "spin_in_its_sphere_in_HSE06": {"s": 0.001, "p": 0.016}, "isotropic_a_MHz": {"HSE06": -13.0, "DD-PBE0": -12.9, "r²SCAN": -16.0, "PBEsol": -11.2}, "core's_part_of_a_in_HSE06_MHz": 2.74, "axial_b_MHz": {"HSE06": -4.32, "DD-PBE0": -4.35, "r²SCAN": -4.64, "PBEsol": -3.92}, "principal_values_in_HSE06_MHz": [-21.6, -8.76, -8.53], "axis_of_b_in_HSE06": "0.80 0.23 0.55", "quadrupole_coupling_eQVzz/h_MHz": {"HSE06": -0.72, "DD-PBE0": -0.73, "r²SCAN": -0.85, "PBEsol": -0.72}, "η_in_HSE06": 0.88}, {"nucleus": "¹⁷O", "count": 1, "place_Å": "2.24 3.04 -1.91", "from_the_nearest_atom_with_the_most_spin_Å": 6.03, "neighbours": "4 Hf at 2.11 to 2.29 Å", "spin_on_each_atom": {"HSE06": 0.01, "DD-PBE0": 0.011, "r²SCAN": 0.011, "PBEsol": 0.012}, "spin_in_its_sphere_in_HSE06": {"s": 0.002, "p": 0.007}, "isotropic_a_MHz": {"HSE06": -13.7, "DD-PBE0": -13.8, "r²SCAN": -14.7, "PBEsol": -15.3}, "core's_part_of_a_in_HSE06_MHz": 0.93, "axial_b_MHz": {"HSE06": -1.48, "DD-PBE0": -1.51, "r²SCAN": -1.61, "PBEsol": -1.55}, "principal_values_in_HSE06_MHz": [-16.7, -12.3, -12.2], "axis_of_b_in_HSE06": "0.40 0.71 -0.58", "quadrupole_coupling_eQVzz/h_MHz": {"HSE06": -1.07, "DD-PBE0": -1.06, "r²SCAN": -1.04, "PBEsol": -1.0}, "η_in_HSE06": 0.51}, {"nucleus": "¹⁷O", "count": 1, "place_Å": "0.38 0.77 -2.49", "from_the_nearest_atom_with_the_most_spin_Å": 3.65, "neighbours": "3 Hf at 2.05 to 2.11 Å", "spin_on_each_atom": {"HSE06": 0.043, "DD-PBE0": 0.043, "r²SCAN": 0.043, "PBEsol": 0.042}, "spin_in_its_sphere_in_HSE06": {"s": 0.001, "p": 0.013}, "isotropic_a_MHz": {"HSE06": -10.1, "DD-PBE0": -10.0, "r²SCAN": -12.0, "PBEsol": -9.13}, "core's_part_of_a_in_HSE06_MHz": 2.19, "axial_b_MHz": {"HSE06": -2.99, "DD-PBE0": -3.0, "r²SCAN": -3.36, "PBEsol": -2.66}, "principal_values_in_HSE06_MHz": [-16.1, -7.18, -6.98], "axis_of_b_in_HSE06": "-0.36 -0.64 0.68", "quadrupole_coupling_eQVzz/h_MHz": {"HSE06": 0.72, "DD-PBE0": 0.73, "r²SCAN": 0.76, "PBEsol": 0.72}, "η_in_HSE06": 0.69}, {"nucleus": "¹⁷⁷Hf", "count": 1, "place_Å": "-2.15 -3.24 2.34", "from_the_nearest_atom_with_the_most_spin_Å": 3.39, "neighbours": "7 O at 2.04 to 2.25 Å", "spin_on_each_atom": {"HSE06": 0.004, "DD-PBE0": 0.004, "r²SCAN": 0.005, "PBEsol": 0.005}, "spin_in_its_sphere_in_HSE06": {"d": 0.004}, "isotropic_a_MHz": {"DD-PBE0": 14.7, "r²SCAN": 14.6}, "axial_b_MHz": {"HSE06": 0.4, "DD-PBE0": 0.41, "r²SCAN": 0.4, "PBEsol": 0.41}, "principal_values_in_HSE06_MHz": [15.3, 14.3, 13.8], "axis_of_b_in_HSE06": "0.23 0.92 -0.32"}, {"nucleus": "¹⁷⁷Hf", "count": 1, "place_Å": "2.95 1.96 2.34", "from_the_nearest_atom_with_the_most_spin_Å": 6.25, "neighbours": "7 O at 2.04 to 2.24 Å", "spin_on_each_atom": {"HSE06": 0.004, "DD-PBE0": 0.004, "r²SCAN": 0.004, "PBEsol": 0.005}, "spin_in_its_sphere_in_HSE06": {"d": 0.002}, "isotropic_a_MHz": {"HSE06": 10.9, "DD-PBE0": 11.2, "r²SCAN": 11.1, "PBEsol": 13.5}, "axial_b_MHz": {"HSE06": 0.47, "DD-PBE0": 0.48, "r²SCAN": 0.49, "PBEsol": 0.53}, "principal_values_in_HSE06_MHz": [11.9, 10.6, 10.3], "axis_of_b_in_HSE06": "0.19 0.75 0.64"}], "agreement_between_methods": {"about": "Each is against HSE06. The overlap is 1 − Σ|s − s′|/Σ(|s| + |s′|) over all atoms, and is 1 where their spins are the same. The counts and the mean are over the shells above that have a principal value of 5 MHz or more in HSE06, and the mean is of the changes' sizes, in the principal value whose axis lies nearest to that of HSE06's largest. DD-PBE0 has nearly HSE06's share of exact exchange in this host, so their agreement is little test.", "DD-PBE0": {"overlap_of_the_atoms'_spins": 1.0, "shells_with_the_same_sign_of_a": "8 of 8", "same_strongest_shell": true, "mean_change_in_the_largest_principal_value_percent": 1}, "r²SCAN": {"overlap_of_the_atoms'_spins": 0.99, "shells_with_the_same_sign_of_a": "8 of 8", "same_strongest_shell": true, "mean_change_in_the_largest_principal_value_percent": 6}, "PBEsol": {"overlap_of_the_atoms'_spins": 0.97, "shells_with_the_same_sign_of_a": "8 of 8", "same_strongest_shell": true, "mean_change_in_the_largest_principal_value_percent": 11}}, "host_crystal": {"space_group": "P2_1/c", "primitive_cell_Å": ["5.1136 0.0000 -0.0068", "0.0000 5.1816 0.0000", "-0.8647 0.0000 5.2237"], "supercell_matrix": [[-1, 2, -1], [1, 2, 1], [2, -1, -1]], "nearest_image_Å": 12.4}, "run_times": ["a rough start in PBEsol or PBEsol+U, an HSE06 relaxation, and the couplings in HSE06 and then in the three other methods, in VASP (143 atoms): 5,424 s on 16 vCPUs (AMD EPYC)."]}